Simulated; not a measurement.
{"formula": "Sc3ZrZn8", "space_group": "P3m1", "property": "orbital make-up of the electronic states", "method": {"name": "r²SCAN, with Löwdin's projections of the states", "program": "our DFT code", "known_error": "In our tests on 61 crystals, our DFT code and VASP agreed within 0.05 eV on a centre and 1 point on a share nine times in ten, but another choice of orbitals often changes a share by 10 to 60% of itself, and typically moves a centre by 0.1 eV, or by 0.3 for an early metal's d and 0.7 for a metal's p."}, "notes": ["Our DFT code projects the states on free atoms' orbitals, made orthogonal by Löwdin's method, and our own script averages over energy, so counts and shares are approximate.", "A shell's centre is the mean energy of the middle 80% of its filled states, over all its element's atoms, and its marks are the means around their 10% and 90% points. Its count includes its share of the bonds, so a formally empty shell has one too.", "In our tests against measurement (in arXiv:1505.05245 and arXiv:2007.11150), r²SCAN put the d states of Zn and Cd 1.6 to 3.2 eV too high.", "Energies are from the Fermi level, and states are counted down to −17 eV. A shell may have gaps between its marks, so its centre is a mean and needn't be a level. Weight in a distant band can pull a mark far out, and the centre too.", "Densities of states are of both spins, and are converged to about 5%, except beside narrow peaks and in dips. Those at the Fermi level are averaged over about 0.1 eV, so beside a steep edge they take in its tail.", "The rest of the states lies in shells that aren't named, such as most elements' outer s, or in no orbital, as between the atoms. Most metals' empty p shells aren't projected on, so their neighbours' counts and shares take in part of that weight.", "The d shell of Sc is wide enough to take in part of the neighbours' states, so its weight in the filled states and at the Fermi level can be too high.", "The remaining notes are on the crystal's structure and ground state.", "r²SCAN can give a metal moments that are too large, or that the real one lacks, and can choose the wrong order."], "values": {"filled_shells": {"Sc 3d": {"electrons_per_atom": 2.1, "centre_eV": -1.45, "lower_mark_eV": -5.3, "upper_mark_eV": -0.2}, "Zr 4d": {"electrons_per_atom": 3.6, "centre_eV": -1.49, "lower_mark_eV": -5.2, "upper_mark_eV": -0.2}, "Zn 3d": {"electrons_per_atom": 9.9, "centre_eV": -7.4, "lower_mark_eV": -7.9, "upper_mark_eV": -6.9}}, "states_at_the_fermi_level_per_eV_per_atom": 0.57, "mean_states_per_eV_per_atom_in_ranges_from_the_fermi_level": {"−1.5 to 0 eV": 0.59, "−0.3 to 0 eV": 0.62, "0 to 0.3 eV": 0.64, "0 to 1.5 eV": 0.59}, "shares_at_the_fermi_level_percent": {"Sc 3d": 51, "Zr 4d": 16, "Zn 3d": 2, "the rest": 31}, "states_at_the_fermi_level_per_eV_per_atom_of_its_element": {"Sc 3d": 1.16, "Zr 4d": 1.09, "Zn 3d": 0.014}}, "structure": {"cell": {"a": 5.224, "c": 8.41}, "sites": [["Sc", "1a", 0, 0, 0], ["Sc", "1a", 0, 0, 0.3782], ["Sc", "1b", "1/3", "2/3", 0.5087], ["Zr", "1b", "1/3", "2/3", 0.8756], ["Zn", "1c", "2/3", "1/3", 0.4385], ["Zn", "1c", "2/3", "1/3", 0.9385], ["Zn", "3d", 0.4956, 0.5044, 0.1893], ["Zn", "3d", 0.8371, 0.1629, 0.6902]], "relaxed_in": "r²SCAN", "starting_structure": "a calculated one from the Alexandria database"}, "ground_state": {"method": "r²SCAN", "program": "our DFT code", "energy_above_hull_meV_per_atom": 26, "magnetic_order": "ferromagnetic"}, "notes_on_the_results": {"notes": ["Within 1.5 eV of the Fermi level the density of states, per eV and atom and averaged over about 0.1 eV, is highest (0.76) at −0.35 eV. It stays above half of that from −1.78 to +1.43 eV, which reaches beyond those 1.5 eV. Within 1.5 eV of the Fermi level it is lowest (0.35) at the upper end of that range."]}, "run_times": {"this_property": ["Our DFT code, r²SCAN single point with density of states, 2 runs (12 atoms, 1,800-point k-mesh for the density of states, spin-polarised): 1.8 min (1,008 k-points) and 2.4 min (320 k-points) on 16 vCPUs."]}}